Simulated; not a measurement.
{"fragment": "MoF5", "formula": "MoF5", "covered_by": "Cl*, 8 in the cell, or 6.5 a nm²", "face": "tetragonal MoSi₂(112)", "about": "Part of a network of reactions for the thermal atomic layer deposition of MoSi2 on itself. The slab was cut from the crystal at rev-vdW-DF2's lattice (a = 3.215, c = 7.867 Å), and is 8.3 Å thick, with its lowest 57% of atoms held and Si outermost. In rev-vdW-DF2 it had the lowest surface energy of 19 endings of 9 low-index faces that aren't polar, each in its smallest cell, at chemical potentials midway between those of the film's equilibria with its two neighbouring solids. In rev-vdW-DF2's tests of this slab with Cl, CO and an adatom, a finer k-mesh than the energies' moved an energy of adsorption by up to 0.02 eV (1.8%), a wider cell (where the site was the same) by 0.03 eV (2.3%), and more held layers by 0.09 eV (7.4%), where the percentages are of those energies' mean size. Its outer atoms shift off their symmetric places, in patterns that lie within 0.02 eV a cell of one another. The film is taken to be this form of the crystal, though it may grow in another, or be amorphous.", "method": "Plane-wave PAW DFT in our DFT code. rev-vdW-DF2 made the structures and vibrations, from starts that learned potentials proposed, and r²SCAN+rVV10, optB88-vdW and RPBE are single points on those structures. optB88-vdW is close kin to rev-vdW-DF2, so their agreement shows little. RPBE has no dispersion, so it binds large fragments too weakly, to the slab and to each other. A star marks what is adsorbed. Energies are electronic, with no zero-point energy unless they say so. PET-MAD ran with D3 dispersion. The slab is Mo24Si60, with its lowest 48 atoms held, in a cell of 1.24 nm² by 27.5 Å, with a dipole correction. Its k-mesh is 2×2 shifted for structures and 3×3 for energies, which are extrapolated from a Gaussian smearing of 0.2 eV. Each energy had a search for lower electronic states. rev-vdW-DF2's also tested for a magnet, and the other methods have spin only where it found one. In a bond or a structure the slab's atoms are marked (s) and the layer's (l), and z is from the slab's highest atom under the layer alone. Atoms count as bonded within 1.22 times the sum of their covalent radii plus 0.1 Å, and hollows of different stacking aren't told apart. Wavenumbers are with the slab held still, so by the reduced mass the stretch of a bond to one of its atoms is too low, by up to about half where that atom is much the lighter. The layer is held still too, so the stretch of a heavy atom's bond to one of its light atoms can be several times too low. The layer's copies are spectators, and whatever the equation names is added to them. Every structure has that same count, which stay whole on the slab but are arranged anew, and its energy is taken against the layer alone, as its own search arranged it, which needn't be the lowest way. What is added can squeeze the spectators into the rest of a small cell, which can cost more than on a wide face at this coverage. Only a metal atom that is added, bare or in a complex, may bond to spectators, and not if one of its ligands is their like. Any other bond to one counts as another species, and so as another step. Whether such a layer would form, or last at a process's temperature, isn't tested here.", "the_layer_alone_in_rev-vdW-DF2": {"copies_by_their_bonds": {"Cl to 1 Si": 6, "Cl to 1 Mo and 1 Si": 2}, "it_rebuilds_the_face": "It moves atoms of the slab by up to about 1.4 Å."}, "known_errors": ["Against 9 binding energies of H, O and small molecules on Ru, Rh and Ir, derived from measurements, the mean absolute error was 0.33 eV (29% of the mean size) in rev-vdW-DF2, 0.49 (43%) in r²SCAN+rVV10, 0.33 (29%) in optB88-vdW and 0.29 (25%) in RPBE. In rev-vdW-DF2, all of them were too strong. RPBE's error is mostly that of NH₃ and two alkanes, which it binds too weakly or not at all. In rev-vdW-DF2, 7 differences between them of over 0.2 eV (0.61 on average) were 25% off, and 100% had the right sign. So rev-vdW-DF2 missed our pass mark (0.2 eV and 25%, with differences under 50% off and 85% right in sign). Trends between faces are barely tested. No measured case had a halogen, a precursor or a large ligand, or was on Mo or a compound.", "In all 26 whole reactions that were checked against tabulated enthalpies (of metal halides, carbonyls and RuO₄), all four methods put the way from the gaseous precursor to the film too far uphill, by a mean 1.6 to 1.9 eV a molecule (47% to 57% of the mean size). Their spread doesn't show this error, and how it's shared among the steps is unknown.", "That check is of clean faces. Among spectators only two values were checked, water's binding among O on Ru and CO's barrier to burning among O on Rh (with 0.44 of a layer, against the measured 0.5), and the mean absolute error was 0.18 eV (20% of the mean size) in rev-vdW-DF2, 0.33 (37%) in r²SCAN+rVV10, 0.18 (21%) in optB88-vdW and 0.27 (30%) in RPBE. These are too few for a pass.", "A lower arrangement may exist. A fragment that is no step's reactant has seldom had such a start.", "Of 161 random states and tops on covered faces, a search twice as long from another seed found one lower by over 0.1 eV for 29 (18%), by 1.12 eV at most, and only a higher one for 25. It found one for 1 of the 2 that had none.", "In 14 random cases with no spin in the narrower cells, VASP's r²SCAN+rVV10 gave the saddles' heights over their two ends within 0.008 eV of this program's on average (1.0% of their mean size), and 0.04 eV at worst."], "search": "The learned potential PET-MAD relaxed 112 starts, and then 64 changes to the lowest. The starts brought the free molecule down onto the layer or into a hole in it, or took its poses from the clean face, so a lower form may lie behind a barrier. Some were set aside, as it broke up (7 starts); a spectator rose out of contact with the slab (2 starts); one of the slab's atoms left its site (1 start). Another learned potential relaxed the lowest again. DFT relaxed 6 of the proposed structures.", "reaction": "MoF5(g) → MoF5*", "its_energy_eV": {"covered": {"rev-vdW-DF2": -1.2, "r²SCAN+rVV10": -1.63, "optB88-vdW": -1.36, "RPBE": -0.06, "range": "1.57 eV, 148% of their mean size (0.43 eV without RPBE)", "signs": "agree"}, "clean": {"rev-vdW-DF2": -2.75, "r²SCAN+rVV10": -3.41, "optB88-vdW": -2.87, "RPBE": -1.73}}, "rise_from_the_clean_face_eV": {"rev-vdW-DF2": 1.55, "r²SCAN+rVV10": 1.78, "optB88-vdW": 1.51, "RPBE": 1.67, "range": "0.27 eV, 17% of their mean size (0.27 eV without RPBE)", "signs": "agree"}, "entrance": "PET-MAD pressed the molecule through the layer onto the slab and lifted it off in several ways, and DFT relaxed only the highest point of the lowest one or two, with the height of its centre held and springs that keep its bonds from stretching far, which can raise it. A point whose layer then moved by over 0.8 Å is passed over, so the easiest way in may be lower. It lay 4.6 Å from the slab, and at -0.16 eV against the free molecule in rev-vdW-DF2. So no clear barrier over the gas was seen, but the potential may hide one further in. The layer moved by up to 0.4 Å in that relaxation, so a point further in may lie higher.", "in_rev-vdW-DF2": {"bonded": "F to 1 Si; Mo to a spectator's Cl", "bonded_on_the_clean_face": "Mo to 1 Mo and 2 Si; F to 1 Si (×3)", "bonds_to_the_slab_Å": {"F2–Si(s)": [1.69]}, "own_bonds_Å": {"Mo1–F2": 2.33, "Mo1–F3": 1.86, "Mo1–F4": 1.86, "Mo1–F5": 1.86, "Mo1–F6": 1.86}, "bader_charge_e": -0.7, "bader_charges_e": {"Mo1": 2.46, "F2": -0.86, "F3": -0.56, "F4": -0.6, "F5": -0.59, "F6": -0.56}, "work_function_eV": {"the_layer_alone": 5.66, "with_it": 5.84}, "moment_of_the_cell_μB": 1.63, "to_the_nearest_spectators_Å": ["Mo1–Cl(l) 2.71", "F2–Cl(l) 3.26", "F5–Cl(l) 3.31"], "structure_Å": "Mo1 0.00 0.00 2.47; F2 1.23 1.25 0.93; F3 0.99 1.16 3.54; F4 -1.30 1.13 1.77; F5 1.28 -1.22 1.90; F6 -0.78 -0.76 3.97; Si(s) 1.38 1.27 -0.75; Cl(l) -1.64 -1.90 1.44; Cl(l) 2.44 4.21 0.31; Cl(l) 4.45 -2.05 1.47"}, "notes": ["MoF5* is bound differently on the clean face (Mo to 1 Mo and 2 Si; F to 1 Si (×3)), so the two faces' values are of unlike states."], "doubts": ["Some of these results are doubtful; see the notes after them."], "notes_on_the_results": {"doubts": ["MoF5*, with the layer, moves an atom of the slab by about 1.36 Å, so it doesn't simply lie on the face as that was cut."]}, "run_times": ["a search for a fragment's layers with the learned potential PET-MAD (102 atoms): 1,778 s on 16 vCPUs (AMD EPYC).", "anneals by molecular dynamics, and relaxations with a learned potential, and not DFT (92 atoms): 120 s on one shared H100.", "relaxations with a learned potential, and not DFT, 2 runs (92 to 98 atoms): 1 to 2 s each on one shared H100.", "rev-vdW-DF2 relaxation of a slab in our DFT code, 11 runs (92 to 98 atoms): 47 to 482 s each on 16 vCPUs (AMD EPYC, Intel Xeon).", "rev-vdW-DF2 single point on a slab in our DFT code, with a search for lower electronic states, 7 runs (92 to 98 atoms): 52 to 844 s each on 16 vCPUs (AMD EPYC, Intel Xeon).", "a search for a fragment's poses with the learned potential PET-MAD (90 atoms): 601 s on 16 vCPUs (AMD EPYC).", "a search for a fragment's poses among spectators with the learned potential PET-MAD (98 atoms): 1,153 s on 16 vCPUs (AMD EPYC).", "r²SCAN+rVV10 single point on a slab in our DFT code, with a search for lower electronic states, 4 runs (92 to 98 atoms): 280 to 2,167 s each on 16 vCPUs (AMD EPYC, Intel Xeon).", "optB88-vdW single point on a slab in our DFT code, with a search for lower electronic states, 4 runs (92 to 98 atoms): 54 to 507 s each on 16 vCPUs (AMD EPYC).", "RPBE single point on a slab in our DFT code, with a search for lower electronic states, 4 runs (92 to 98 atoms): 23 to 359 s each on 16 vCPUs (AMD EPYC, Intel Xeon).", "rev-vdW-DF2 force constants of an adsorbate by finite differences in our DFT code (98 atoms): 1,667 s on 16 vCPUs (Intel Xeon).", "rev-vdW-DF2 relaxation with a molecule's height held in our DFT code, with the learned potential PET-MAD choosing the steps, 2 runs (98 atoms): 324 to 377 s each on 16 vCPUs (AMD EPYC, Intel Xeon)."]}